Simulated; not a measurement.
{"formula": "Ag4ZrSe4", "space_group": "I-42m", "property": "dielectric response", "method": {"name": "r²SCAN perturbation theory for the field, and r²SCAN+rVV10 finite displacements for the vibrations, at 0 K", "program": "dft", "known_error": "In our tests against measurements, in r²SCAN, electronic permittivities over 5, in transition metals' compounds, were typically 16% too high (12 crystals), and static ones under 20 in those compounds were 13% off (10, mostly measured at room temperature)."}, "notes": ["In our tests on crystals that have gaps under 1.5 eV and no Pb or Bi, the electronic permittivity was up to 40% off.", "The indices and the reflectance, at normal incidence, hold well below the gap and above the vibrations, and the polarisability is by Clausius and Mossotti's relation. A single permittivity is a mean over directions, and the single index and the reflectance follow from the mean electronic permittivity. The principal indices are listed lowest first, and the birefringence is their spread.", "Tensors have x along a and y in the plane of a and b, and a Born tensor is that of the atom at its site's listed position, with a row for each direction of the field. An element's sites are numbered in the structure's order.", "The listed frequencies are harmonic, at Γ and transverse, with each degenerate set given once. Stability away from Γ wasn't calculated.", "The static permittivity is for a cell that keeps its shape, so it leaves out any part from a piezoelectric strain.", "The remaining notes are on the crystal's structure and ground state.", "r²SCAN+rVV10 puts Cu's and Ag's filled d levels too high, so such a compound's gap is typically 0.6 to 1.1 eV too narrow, and can close."], "caution": "Some of these results are doubtful; see the notes after them.", "values": {"static_permittivity": 8.59, "electronic_permittivity": 6.95, "ionic_permittivity": 1.64, "refractive_index": 2.64, "principal_refractive_indices": [2.606, 2.65, 2.65], "birefringence": 0.044, "reflectance_below_the_gap": 0.202, "electronic_polarisability_Å3_per_formula_unit": 36.5, "static_permittivity_tensor": [[8.8, 0, 0], [0, 8.8, 0], [0, 0, 8.17]], "electronic_permittivity_tensor": [[7.02, 0, 0], [0, 7.02, 0], [0, 0, 6.79]], "born_charges_e": [{"site": "Ag1", "mean": 0.71, "tensor": [[0.78, 0, 0], [0, 0.6, 0], [0, 0, 0.74]]}, {"site": "Ag2", "mean": 1.11, "tensor": [[1.13, -0.2, 0], [-0.2, 1.13, 0], [0, 0, 1.05]]}, {"site": "Zr", "mean": 2.27, "tensor": [[2.3, 0, 0], [0, 2.3, 0], [0, 0, 2.21]]}, {"site": "Se", "mean": -1.47, "tensor": [[-1.49, -0.57, -0.62], [-0.57, -1.49, -0.62], [-0.55, -0.55, -1.45]]}], "infrared_active_frequencies_cm-1": [19, 72, 85, 91, 117, 128, 145, 149, 156, 267, 269], "permittivity_that_each_adds": [0.34, 0.04, 0.01, 0.05, 0.24, 0.26, 0.01, 0.05, 0.12, 0.16, 0.36], "other_optical_frequencies_cm-1": [32, 67, 146, 148, 153, 233], "highest_polar_longitudinal_frequency_cm-1": 279}, "structure": {"cell": {"a": 6.235, "c": 11.824}, "sites": [["Ag", "4c", 0, 0.5, 0], ["Ag", "4e", 0, 0, 0.2642], ["Zr", "2a", 0, 0, 0], ["Se", "8i", 0.2375, 0.2375, 0.1251]], "relaxed_in": "r²SCAN+rVV10", "starting_structure": "a calculated one from the Alexandria database"}, "ground_state": {"method": "r²SCAN+rVV10", "program": "dft", "energy_above_hull_meV_per_atom": 80, "magnetic_order": "none"}, "notes_on_the_results": {"notes": ["Of the 1.64 that the ions add to the mean permittivity, 0.36 comes from the vibration at 269 cm⁻¹ (kinetic energy 50% Zr and 47% Se), 0.34 from that at 19 cm⁻¹ (73% Ag and 27% Se) and 0.26 from that at 128 cm⁻¹ (46% Ag, 30% Se and 24% Zr). The polar vibrations' mean frequency, weighted by what each adds and taken over inverse squares, is 41 cm⁻¹.", "The lowest optical vibration's kinetic energy is 73% Ag and 27% Se, and the highest one's 50% Zr and 47% Se.", "The lowest frequency is too near zero to tell whether the crystal would distort, since for such a vibration a real one under 20 cm⁻¹ can't be told from an imaginary one."]}, "run_times": {"this_property": ["r²SCAN+rVV10 finite-difference Γ-point phonons with their ground state (9 atoms, 75 k-points): 1.8 min on 4 vCPUs (AMD EPYC 9R45).", "r²SCAN DFPT permittivity and Born charges with their ground state (9 atoms, 75 k-points, further k-points of its own for the field's response): 68 s on 4 vCPUs (Intel Xeon Platinum 8488C).", "Together these used 12 vCPU-minutes."]}}